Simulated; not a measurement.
{"material": "amorphous SiO₂/largely crystalline HfO₂ with an oxide layer of 50% Be and 50% Ge", "family": "dipole layers between amorphous silica and largely crystalline hafnia", "design": {"dopant": "Be", "codopant": "Ge", "share": 50}, "added_cations_1e14_per_cm2": {"Be": 3.63, "Ge": 3.63}, "method": "Learned potentials made this structure. NEP89 quenched the two films, and PET-MAD relaxed them, and then, with every mass set to 25 u, melted the middle of the stack at 5000 K, held it at 3200 K for 4.5 ps, cooled it to 1400 K in 9 ps and then to 100 K, and relaxed it. r²SCAN at 500 eV (PAW, Γ point, dipole correction) then relaxed it for up to 12 steps, towards 0.12 eV/Å. Atoms tagged 0 stayed where the potentials put them, and those tagged 2 moved as one body. The undoped stacks' and crystalline oxides' values were calculated beforehand in the DFT code, with the same PAW files. A threshold shift is the vacuum step of a blank, which is the same stack with a layer of HfO₂, less this stack's.", "check_against_measurements": "This method missed its check: for six elements, differences between mean shifts were 0.32 V off, where 0.25 was allowed and predicting no change gives 0.44. That supports a large change's direction, and not its size. The other quantities are unchecked. No measured shift was compared for Be. No measured shift was compared for Ge.", "limits": "There is no silicon channel, gate metal or fixed charge, and the layer was put at the interface by hand. The potentials have no explicit long-range electrostatics. PET-MAD's energies favour large dipoles more than r²SCAN's do, so it probably exaggerates differences between layers. The slab's free faces can set its gap. The melt's height is fixed by an assumed volume for each oxide, which the added thickness mostly repeats.", "note": "This is one small glass. Its step scatters from glass to glass by 0.6 to 1.2 V, depending on the layer, so only the mean of many is a prediction. A state's shares are as the DFT code divides it among the atoms, and another division would give other shares.", "zero_of_the_shifts": "The blank only adds HfO₂ to HfO₂, which should shift nothing, yet its vacuum step lies 0.26 ± 0.05 V from that of the stack with no layer, for an unknown cause. So the zero of these shifts is unsure by about that much, and those from the blank were mostly more negative than the measured ones.", "threshold_shift_of_all_cells_V": {"mean": 0.158, "standard_error": 0.072, "cells": 126, "mean_from_the_stack_with_no_layer": 0.423}, "r2SCAN": {"vacuum_step_hafnia_less_silica_eV": -0.697, "slab_gap_eV": 3.951, "highest_filled_state_shares": {"O": 0.93, "Si": 0.07, "Hf": 0.0, "Be": 0.0, "Ge": 0.0}, "lowest_empty_state_shares": {"O": 0.46, "Si": 0.01, "Hf": 0.32, "Be": 0.0, "Ge": 0.21}, "threshold_shift_V": -1.132, "largest_force_left_eV_per_angstrom": 0.109, "dopants": {"Be": {"effective_coordination_number": 3.2, "oxygen_bond_angstrom": 1.576, "share_of_its_oxygens_on_Si": 0.27, "share_of_its_oxygens_on_Hf": 0.82}, "Ge": {"effective_coordination_number": 3.93, "oxygen_bond_angstrom": 1.749, "share_of_its_oxygens_on_Si": 0.5, "share_of_its_oxygens_on_Hf": 0.5}}, "Si_O_Si_bridges": 41, "oxygens_on_one_Si": 13, "O_O_bonds": 0}, "structure_from_the_learned_potentials": {"cell_angstrom": [10.5, 10.5, 28.0], "elements": "O O Si O O Si O O O O Si Si O Si O O Si Si Si O Si O O O Si Si O O O O Si Si O O O O Si O O O O O Si O Si Si O Si O O O O Si O O O O O O O O Si O Si Si Si O O Si O O O O O Hf O O O O O O Hf Hf Hf Hf O Hf Hf O O O O O O O Hf O Hf O O O O O O Hf O Hf Hf O O Hf O Hf O O O O O Hf Hf Hf O O Hf O O O Hf O O O Hf Hf O O Hf O O O O Hf Hf O O Be O O Ge O O Ge Ge O Be Ge O Be Be O O O O O O", "tags": "10011100110111100111001010010100011010000001010000110001011001111111010121122121211112211111222221211221122211222122111111112222111221221211222211111111111111111111", "positions_angstrom": [[1.99, 7.159, 9.984], [4.109, 6.675, 7.22], [1.584, 4.051, 7.744], [9.752, 0.168, 13.595], [7.689, 5.983, 10.614], [1.29, 5.744, 10.284], [2.352, 7.379, 5.467], [8.678, 5.124, 7.361], [4.116, 2.416, 9.522], [9.032, 3.07, 9.465], [1.629, 8.667, 6.188], [9.055, 6.62, 11.207], [1.031, 9.142, 12.42], [1.529, 8.607, 9.393], [7.166, 0.969, 13.48], [1.655, 8.47, 7.814], [7.398, 9.168, 8.277], [2.481, 9.648, 11.861], [9.281, 9.542, 10.442], [3.698, 3.156, 11.996], [3.836, 0.393, 6.046], [2.869, 3.189, 7.276], [3.525, 8.469, 12.224], [0.127, 3.354, 7.58], [5.048, 7.922, 12.279], [7.943, 5.652, 5.997], [7.91, 9.407, 5.177], [10.484, 8.987, 9.558], [6.96, 10.434, 7.357], [2.433, 9.679, 10.221], [5.672, 6.67, 7.64], [6.789, 10.482, 5.736], [5.194, 10.15, 5.495], [1.574, 1.426, 8.772], [4.882, 0.855, 13.944], [5.534, 3.272, 6.402], [0.398, 9.555, 13.871], [0.074, 8.82, 5.7], [6.182, 8.06, 8.336], [6.534, 6.389, 6.309], [7.602, 4.289, 5.124], [2.514, 9.981, 5.794], [3.943, 3.288, 6.046], [5.897, 9.372, 12.19], [9.007, 8.393, 5.903], [5.815, 0.416, 12.652], [3.984, 0.674, 7.651], [2.973, 6.073, 6.214], [8.116, 2.613, 7.027], [3.692, 1.853, 5.292], [10.198, 6.062, 10.188], [1.782, 4.553, 9.282], [9.042, 3.619, 7.875], [3.614, 4.779, 5.392], [7.008, 1.477, 5.091], [5.323, 6.853, 11.014], [8.846, 6.849, 5.35], [1.698, 5.186, 11.758], [8.925, 2.648, 12.078], [8.65, 8.45, 7.501], [5.913, 5.393, 8.608], [3.074, 1.602, 8.607], [9.606, 0.602, 10.759], [9.747, 2.244, 10.716], [4.848, 2.789, 10.91], [6.143, 5.618, 10.284], [8.986, 8.246, 11.429], [5.775, 4.116, 10.801], [7.038, 2.917, 5.861], [7.837, 9.668, 9.705], [1.665, 5.462, 6.966], [5.632, 1.456, 11.414], [0.443, 5.973, 22.902], [8.919, 3.999, 17.153], [2.513, 4.115, 18.875], [8.083, 7.714, 20.893], [5.363, 0.719, 21.088], [5.527, 7.866, 17.863], [8.128, 2.463, 22.848], [1.399, 10.102, 18.342], [0.438, 2.473, 22.907], [2.779, 1.299, 14.48], [9.873, 6.143, 17.205], [0.058, 2.608, 17.362], [4.908, 6.003, 17.6], [0.436, 9.476, 22.909], [6.836, 4.214, 22.475], [7.416, 7.737, 18.833], [1.426, 2.345, 18.797], [2.754, 0.579, 12.548], [4.023, 2.917, 15.101], [3.774, 5.767, 19.199], [8.083, 4.212, 20.89], [8.128, 9.46, 22.854], [5.362, 4.219, 21.085], [1.585, 7.724, 22.48], [0.113, 0.721, 21.091], [2.899, 0.725, 18.735], [2.833, 7.73, 20.893], [4.009, 2.545, 19.179], [1.495, 2.53, 16.023], [8.083, 0.711, 20.895], [5.362, 7.722, 21.087], [6.272, 4.508, 16.933], [5.037, 2.562, 17.142], [0.111, 7.724, 21.093], [4.247, 2.47, 21.374], [6.834, 7.715, 22.478], [9.565, 0.604, 17.354], [0.87, 5.715, 15.045], [1.583, 0.724, 22.483], [8.132, 5.958, 22.848], [9.499, 2.468, 21.377], [9.193, 9.37, 19.201], [5.686, 2.467, 22.902], [2.879, 9.475, 22.853], [0.97, 4.686, 17.635], [6.683, 2.369, 18.576], [7.716, 4.209, 18.819], [8.002, 0.822, 18.807], [2.465, 4.444, 15.42], [4.13, 9.729, 19.246], [1.759, 3.02, 13.719], [7.595, 3.973, 15.387], [2.834, 4.222, 20.889], [2.884, 5.974, 22.843], [2.881, 2.477, 22.851], [9.501, 5.968, 21.376], [8.267, 7.358, 17.2], [6.578, 2.074, 15.942], [9.024, 2.661, 14.844], [9.497, 9.471, 21.38], [6.832, 0.714, 22.48], [3.834, 0.984, 16.939], [5.69, 5.968, 22.899], [4.251, 5.971, 21.371], [6.573, 5.864, 19.071], [0.113, 4.219, 21.091], [3.626, 4.128, 17.201], [9.23, 5.835, 19.137], [1.588, 4.222, 22.478], [4.246, 9.471, 21.378], [5.686, 9.467, 22.906], [2.834, 0.728, 20.896], [4.67, 3.832, 13.942], [3.712, 5.042, 13.902], [1.514, 10.239, 14.838], [10.021, 6.464, 14.2], [6.216, 3.562, 13.952], [5.278, 7.208, 13.682], [10.394, 9.492, 17.874], [1.944, 3.476, 12.05], [10.169, 8.197, 14.416], [5.277, 9.268, 18.402], [8.835, 1.611, 13.476], [9.207, 2.519, 19.244], [4.284, 6.382, 14.471], [6.09, 1.879, 14.481], [6.72, 9.8, 18.65], [9.428, 5.979, 12.652], [0.794, 2.642, 11.041], [0.282, 7.922, 17.251], [3.807, 6.325, 15.956], [8.798, 5.734, 15.271]]}, "structure_after_r2SCAN": {"cell_angstrom": [10.5, 10.5, 28.0], "elements": "O O Si O O Si O O O O Si Si O Si O O Si Si Si O Si O O O Si Si O O O O Si Si O O O O Si O O O O O Si O Si Si O Si O O O O Si O O O O O O O O Si O Si Si Si O O Si O O O O O Hf O O O O O O Hf Hf Hf Hf O Hf Hf O O O O O O O Hf O Hf O O O O O O Hf O Hf Hf O O Hf O Hf O O O O O Hf Hf Hf O O Hf O O O Hf O O O Hf Hf O O Hf O O O O Hf Hf O O Be O O Ge O O Ge Ge O Be Ge O Be Be O O O O O O", "tags": "10011100110111100111001010010100011010000001010000110001011001111111010121122121211112211111222221211221122211222122111111112222111221221211222211111111111111111111", "positions_angstrom": [[1.901, 7.1, 9.965], [4.109, 6.675, 7.22], [1.584, 4.051, 7.744], [9.517, 0.066, 13.536], [7.59, 5.924, 10.587], [1.214, 5.685, 10.276], [2.352, 7.379, 5.467], [8.678, 5.124, 7.361], [4.033, 2.407, 9.541], [8.987, 3.032, 9.451], [1.629, 8.667, 6.188], [8.962, 6.538, 11.164], [0.835, 8.963, 12.493], [1.449, 8.556, 9.393], [6.95, 0.856, 13.508], [1.655, 8.47, 7.814], [7.398, 9.168, 8.277], [2.273, 9.52, 11.946], [9.232, 9.474, 10.439], [3.598, 3.038, 12.056], [3.836, 0.393, 6.046], [2.869, 3.189, 7.276], [3.338, 8.34, 12.253], [0.127, 3.354, 7.58], [4.866, 7.799, 12.287], [7.943, 5.652, 5.997], [7.91, 9.407, 5.177], [10.39, 8.887, 9.515], [6.96, 10.434, 7.357], [2.265, 9.622, 10.307], [5.672, 6.67, 7.64], [6.789, 10.482, 5.736], [5.194, 10.15, 5.495], [1.544, 1.378, 8.719], [4.656, 0.704, 13.96], [5.534, 3.272, 6.402], [0.115, 9.419, 13.894], [0.074, 8.82, 5.7], [6.182, 8.06, 8.336], [6.534, 6.389, 6.309], [7.602, 4.289, 5.124], [2.514, 9.981, 5.794], [3.943, 3.288, 6.046], [5.711, 9.248, 12.215], [9.007, 8.393, 5.903], [5.608, 0.288, 12.683], [3.984, 0.674, 7.651], [2.973, 6.073, 6.214], [8.116, 2.613, 7.027], [3.692, 1.853, 5.292], [10.115, 5.967, 10.162], [1.775, 4.52, 9.282], [9.042, 3.619, 7.875], [3.614, 4.779, 5.392], [7.008, 1.477, 5.091], [5.192, 6.766, 11.007], [8.846, 6.849, 5.35], [1.612, 5.115, 11.742], [8.77, 2.52, 12.053], [8.65, 8.45, 7.501], [5.913, 5.393, 8.608], [3.04, 1.59, 8.586], [9.605, 0.526, 10.734], [9.655, 2.172, 10.708], [4.759, 2.713, 10.946], [6.049, 5.555, 10.286], [8.908, 8.161, 11.393], [5.668, 4.052, 10.809], [7.038, 2.917, 5.861], [7.786, 9.66, 9.72], [1.665, 5.462, 6.966], [5.469, 1.333, 11.429], [-0.183, 5.849, 22.804], [8.37, 3.911, 17.098], [1.942, 3.976, 18.776], [7.457, 7.59, 20.795], [4.737, 0.595, 20.99], [4.924, 7.756, 17.792], [7.502, 2.339, 22.749], [0.847, 9.927, 18.319], [-0.188, 2.349, 22.809], [2.458, 1.149, 14.609], [9.318, 6.034, 17.191], [-0.457, 2.53, 17.198], [4.364, 5.877, 17.549], [-0.19, 9.352, 22.81], [6.21, 4.09, 22.377], [6.809, 7.638, 18.744], [0.866, 2.188, 18.654], [2.486, 0.435, 12.673], [3.709, 2.8, 15.061], [3.164, 5.649, 19.104], [7.458, 4.088, 20.791], [7.502, 9.335, 22.755], [4.737, 4.095, 20.987], [0.959, 7.6, 22.381], [-0.513, 0.597, 20.993], [2.328, 0.602, 18.624], [2.207, 7.606, 20.794], [3.432, 2.403, 19.069], [1.068, 2.452, 15.949], [7.457, 0.587, 20.797], [4.737, 7.598, 20.989], [5.754, 4.386, 16.837], [4.553, 2.46, 17.067], [-0.515, 7.6, 20.994], [3.622, 2.346, 21.276], [6.208, 7.59, 22.38], [9.045, 0.491, 17.252], [0.569, 5.603, 14.955], [0.957, 0.6, 22.384], [7.507, 5.834, 22.75], [8.873, 2.344, 21.278], [8.591, 9.262, 19.095], [5.061, 2.343, 22.804], [2.253, 9.351, 22.754], [0.359, 4.552, 17.625], [6.099, 2.278, 18.551], [7.144, 4.1, 18.743], [7.44, 0.727, 18.687], [2.14, 4.365, 15.275], [3.561, 9.623, 19.144], [1.525, 2.929, 13.679], [7.172, 3.872, 15.344], [2.208, 4.098, 20.791], [2.258, 5.85, 22.745], [2.255, 2.353, 22.752], [8.875, 5.844, 21.278], [7.639, 7.135, 17.134], [6.214, 1.954, 15.972], [8.688, 2.566, 14.863], [8.871, 9.347, 21.281], [6.206, 0.59, 22.381], [3.299, 0.868, 16.78], [5.064, 5.844, 22.801], [3.625, 5.847, 21.272], [5.971, 5.748, 19.001], [-0.513, 4.095, 20.993], [3.111, 4.022, 17.132], [8.64, 5.713, 19.09], [0.962, 4.097, 22.379], [3.62, 9.347, 21.279], [5.06, 9.343, 22.807], [2.208, 0.604, 20.797], [4.327, 3.612, 13.765], [3.45, 4.897, 13.785], [1.166, 10.095, 14.925], [9.711, 6.362, 14.179], [5.889, 3.358, 13.882], [5.066, 7.042, 13.673], [9.828, 9.403, 17.799], [1.824, 3.405, 12.044], [9.8, 8.095, 14.394], [4.703, 9.172, 18.29], [8.606, 1.517, 13.471], [8.628, 2.4, 19.137], [4.003, 6.219, 14.376], [5.817, 1.719, 14.496], [6.137, 9.719, 18.492], [9.274, 5.855, 12.596], [0.688, 2.613, 11.003], [-0.329, 7.818, 17.188], [3.397, 6.181, 15.816], [8.447, 5.609, 15.187]]}, "run_times": ["melt and quench of 2 cells with the learned potential PET-MAD, 64 runs (164 atoms): 3,076 to 6,267 s each on 4 vCPUs (AMD EPYC).", "r²SCAN relaxation, 128 runs (164 atoms): 103 to 547 s each on 16 vCPUs (AMD EPYC, Intel Xeon).", "HSE06 single point, 4 runs (164 atoms): 415 to 1,285 s each on 16 vCPUs (AMD EPYC, Intel Xeon)."]}